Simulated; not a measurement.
{"formula": "KEuGeS4", "space_group": "P2_1", "property": "a calculation that gave no result", "of": "the optical frequencies, with the atoms that move in each", "method": {"name": "lattice dynamics at Γ, starting from the crystal as relaxed in rVV10", "program": "VASP 6.6.1", "in_general": "The harmonic frequencies at the zone centre of the primitive cell are calculated in the ground state's own method and magnetic order, for a metal or an insulator. They leave out the longitudinal shift, anharmonicity and the rest of the zone, so they can't show that a crystal is stable. Against 15 or more crystals' measurements, r²SCAN's and HSE06's highest frequency was typically 2 or 3% off, more if soft. Our DFT code gives the force constants, or VASP the forces on displaced atoms, from which our own scripts take them. The scripts impose the crystal's symmetry and the acoustic sum rule, and find the modes."}, "notes": ["Its times may leave out other runs that it had begun."], "structure": {"cell": {"a": 6.707, "b": 6.656, "c": 8.568, "beta": 107.99}, "sites": [["K", "2a", 0.2307, 0, 0.4353], ["Eu", "2a", 0.2667, 0.9761, 0.9423], ["Ge", "2a", 0.2809, 0.5174, 0.1872], ["S", "2a", 0.0749, 0.5711, 0.9276], ["S", "2a", 0.083, 0.5236, 0.3524], ["S", "2a", 0.4705, 0.259, 0.7662], ["S", "2a", 0.4844, 0.242, 0.2181]], "relaxed_in": "rVV10", "starting_structure": "a measured one from the Crystallography Open Database"}, "notes_on_the_results": {"notes": ["It was stopped before it finished."]}, "run_times": {"this_calculation": ["VASP, rVV10 forces in one displaced cell for Γ phonons, 7 runs (14 atoms, 240 k-points, spin-polarised): 36 min to 2.6 h each on 16 vCPUs, summing to 10 h.", "VASP, rVV10 forces in one displaced cell for Γ phonons, unfinished (14 atoms, 240 k-points, spin-polarised): 4.0 h on 16 vCPUs (AMD EPYC).", "Together these used 227 vCPU-hours."]}}